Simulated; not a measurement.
{"film": "amorphous In–Ga–Zn oxide (In:Ga:Zn = 1:3:6)", "defect": "one added H", "method": "Plane-wave PAW DFT in VASP 6.6.1, with the potentials In_d, Ga_d_GW, Zn, O and H, at 450 eV, in a periodic amorphous cell of about 72 metal atoms, made self-consistent at the one k-point (¼, ¼, ¼). Each run begins with a rough one in PBEsol, which in a charged cell gives a BRMIX warning, as it starts from neutral atoms. Every run is a single point at a structure that r²SCAN relaxed in our DFT code, in a cell that a learned potential had quenched. A defect's structure is a minimum from a search about one site. It needn't be the lowest there, nor its charge the stable one. The cell has one defect for about 100 O, and a uniform background cancels any charge. Its O are matched to the perfect film's by the least movement, which also names any vacant site, and a distance from the defect is from the nearest of that site and its H. r²SCAN and LAK are meta-GGAs, and HSE06 is a screened hybrid. A quadrupole coupling, as NMR sees it, is C_Q = eQV_zz/h, where V_zz is the largest principal value in size of the electric field gradient at the nucleus, with the atoms at rest and no spin. η is that tensor's asymmetry, from 0 to 1, and near 1 the sign of C_Q means little. Q is 2.85783 for ²H, −25.58 for ¹⁷O, 772 for ¹¹⁵In, 107 for ⁷¹Ga and 122 for ⁶⁷Zn, in mb (Pyykkö, Mol. Phys. 116, 1328, 2018), the last good to 8%. The cores are frozen, so their polarisation is left out. The atoms described are any H, any hydroxyl's O, the nearest metal to any H on metal and, where electrons are trapped, the nearby metal or pair of metals whose spheres gain most s electrons in r²SCAN. Beside an H, those must also match the metals that hold the electrons in our DFT code. If that leaves no O or no metal, the most changed one is added, which is that within 4 Å whose 1s level the defect moves most, up or down. In, Ga and Zn count as bonded to O within 2.65, 2.35 and 2.5 Å, and to H within 2.45, 2.2 and 2.25, and H to O within 1.3.", "film's_making": "The film is modelled by 8 cubic, periodic and stoichiometric cells of 154 atoms, with no surface and no hydrogen of their own. A learned potential cooled each from a melt, at 10 K/ps from 1,900 to 700 K, at no pressure. r²SCAN relaxed the cells to zero pressure, though a cube keeps a shear stress of about 1 GPa, and aged them: it put a vacancy (neutral, and +2) or a proton at each O, or a hydride beside each metal atom, relaxed, undid that and relaxed again, and kept any form that was over 0.04 eV lower with no O–O or metal–metal bond. A wider search can still find lower ones. A sputtered or ALD film isn't made so, and its structure may differ.", "known_errors": "Against PySCF's r²SCAN with all electrons in 11 small molecules, the gradients at In, Ga and Zn were on average 10 to 12% too small with the usual potentials, and 2 to 4% with semicore ones, which free the next s and p shells. With either they were about 4% too small at O, and 3% too large at H. In four cells of amorphous InGaZnO₄, semicore potentials raised In's by 10%, Ga's by 9% and Zn's by 4%. No value here is corrected for that. In five defects' cells with the usual potentials, a cutoff of 600 eV or four k-points moved an element's in r²SCAN by under 1% on average. No larger cell was tried, and no second code has repeated a film.", "lab_check": "Against seven measured couplings of Zn, Ga and O in crystalline oxides and hydroxides, r²SCAN's median miss was 20%, which misses our bar of 15%, LAK's 20% and HSE06's 18%. r²SCAN's were 20 to 26% too small at three Ga, 43% at the one Zn, and up to 17% too large at three O. With semicore potentials, which we tried afterwards, its median miss was 18%. We found none at In or H, or in a film.", "series": "Quadrupole couplings: added H atoms in amorphous In–Ga–Zn oxide (In:Ga:Zn = 1:3:6)", "cell": {"name": "cell 7, site 151", "atoms_with_no_defect": "In7 Ga21 Zn42 O84", "side_Å": 12.59, "film's_density_g/cm³": 5.44}, "charge": "+1", "hydrogen_is": "a hydroxyl", "atoms_within_4_Å_of_the_defect_or_described_below,_by_their_numbers_in_this_cell,_xyz_in_Å": "H 154: 0.00 0.00 0.00; O 112: -0.77 -0.37 0.52; O 143: 1.31 0.41 -0.90; Zn 32: -1.38 -1.64 -0.91; Zn 48: 0.12 -0.48 2.32; O 80: -0.88 2.25 0.10; Ga 11: -2.25 0.97 0.18; Zn 58: 0.45 2.25 -1.32; Ga 19: 2.68 0.06 0.35; O 146: 1.91 0.29 1.98; Ga 12: 1.41 -0.61 -2.43; O 84: -2.62 -0.16 -1.25; O 151: -0.02 -1.78 -2.34; Zn 63: 0.02 2.46 1.83; O 123: 0.11 -2.44 2.10; O 91: -0.52 1.23 3.23; O 77: -3.16 0.36 1.85; O 111: 3.36 -1.69 0.34; O 152: -1.87 -3.34 -0.13; Zn 55: 0.74 -3.86 0.64", "nuclei": [{"nucleus": "²H of atom 154", "is": "a hydroxyl's H", "neighbours_(and_how_many_O_each_metal_has)": "nearest O at 0.997 and 1.64 Å; its O has Zn at 2.01 Å (4 O), Zn at 2.01 Å (4 O), Ga at 2.03 Å (5 O)", "C_Q_MHz": {"r²SCAN": 0.197, "LAK": 0.194, "HSE06": 0.197}, "η": {"r²SCAN": 0.05, "LAK": 0.05, "HSE06": 0.05}}, {"nucleus": "¹⁷O of atom 112", "is": "a hydroxyl's O", "neighbours_(and_how_many_O_each_metal_has)": "Zn at 2.01 Å (4 O), Zn at 2.01 Å (4 O), Ga at 2.03 Å (5 O); H at 0.997 Å", "from_the_defect_Å": 1.0, "in_the_perfect_film": "Zn at 1.92 Å (4 O), Ga at 1.94 Å (5 O), Zn at 1.96 Å (4 O), Zn at 2.09 Å (4 O)", "moved_from_there_Å": 0.7, "in_the_perfect_film_in_r²SCAN": {"C_Q_MHz": 2.37, "η": 0.21}, "C_Q_MHz": {"r²SCAN": -4.13, "LAK": -4.5, "HSE06": -4.17}, "η": {"r²SCAN": 0.48, "LAK": 0.4, "HSE06": 0.48}}, {"nucleus": "⁶⁷Zn of atom 55", "is": "the most changed metal within 4 Å", "neighbours": "O at 1.92, 1.96, 2.05 and 2.13 Å; nearest metal Zn at 2.59 Å", "from_the_defect_Å": 3.98, "in_the_perfect_film": "O at 1.95, 1.96, 2.01 and 2.05 Å; nearest metal Zn at 2.77 Å", "moved_from_there_Å": 0.17, "in_the_perfect_film_in_r²SCAN": {"C_Q_MHz": 18.7, "η": 0.6}, "C_Q_MHz": {"r²SCAN": 21.6, "LAK": 22.0, "HSE06": 22.0}, "η": {"r²SCAN": 0.94, "LAK": 0.94, "HSE06": 0.99}}], "other_atoms_within_4_Å": {"columns": "the atom (and its neighbours), its distance from the defect in Å, C_Q in MHz in the perfect film in r²SCAN, the same here in r²SCAN, LAK and HSE06, and η here in r²SCAN", "rows": ["O 143 (Ga2Zn) 1.64 5.14 4.42 4.16 4.57 0.49", "Zn 32 (4 O) 2.33 22.4 16.6 17.0 17.1 0.77", "Zn 48 (4 O) 2.37 28.0 -17.0 -17.2 -18.0 0.76", "O 80 (GaZn3) 2.42 3.08 2.73 2.65 2.77 0.91", "Ga 11 (5 O) 2.46 -7.9 13.1 13.0 13.5 0.71", "Zn 58 (4 O) 2.65 27.5 28.3 28.7 28.6 0.28", "Ga 19 (4 O) 2.71 -7.4 -8.9 -8.8 -9.1 0.87", "O 146 (GaZn2) 2.77 4.00 3.93 3.71 4.07 0.67", "Ga 12 (4 O) 2.88 12.0 11.1 10.9 11.5 0.57", "O 84 (Ga2Zn) 2.91 4.64 4.81 4.45 5.04 0.46", "O 151 (InGaZn2) 2.94 2.69 -2.78 -2.56 -2.94 0.93", "Zn 63 (4 O) 3.07 -14.4 -15.6 -15.9 -16.3 0.64", "O 123 (Zn4) 3.22 -1.95 -3.01 -2.93 -3.06 0.32", "O 91 (Zn4) 3.50 1.49 -1.36 -1.41 -1.32 0.76", "O 77 (Ga2Zn2) 3.68 3.46 -3.70 -3.55 -3.86 0.62", "O 111 (Ga2Zn) 3.78 5.60 5.46 5.03 5.72 0.55", "O 152 (InZn3) 3.83 2.89 -2.89 -2.79 -2.99 0.90"]}, "run_times": ["r²SCAN ground state, with core levels and field gradients, in VASP, 2 runs (154 to 155 atoms): 504 to 748 s each on 16 vCPUs (AMD EPYC).", "LAK ground state, with core levels and field gradients, in VASP (155 atoms): 756 s on 16 vCPUs (AMD EPYC).", "HSE06 ground state, with core levels and field gradients, in VASP (155 atoms): 2,623 s on 16 vCPUs (Intel Xeon)."]}